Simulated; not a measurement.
{"formula": "ScVO4", "space_group": "I4_1/amd", "property": "point defect", "of": {"defect": "interstitial H"}, "method": {"name": "HSE06 supercell at one k-point, with the atoms relaxed from where r²SCAN left them after a search in PBEsol, and corrected for its size, with r²SCAN's changes of energy in a larger supercell of 192 atoms", "program": "VASP 6.6.1, with our DFT code for the band gap and the permittivities, and pydefect 0.10.1 for the correction", "known_error": "This sort of defect wasn't checked systematically, but donors' levels deeper than 0.1 eV were 0.3 eV from measured ones on average, and anion vacancies' 0.5 eV; those tests had no larger supercell and no relaxation in the hybrid."}, "notes": ["Charges from +1 to −1 were calculated, in a supercell of 72 atoms whose images lie 9.6 Å apart. There, at one mean-value k-point, away from Γ, VASP relaxed 13 defect structures with PBEsol, and then, with r²SCAN, the best at each charge that the defect held. A relaxation stops, often at its first step in the second functional, once it is predicted to gain under 4 meV more in the first or 8 meV in the second, and that gain is counted. One that runs out of steps may have up to 50 meV left. The size correction (after Kumagai and Oba) uses a static permittivity of 13 to 28 by axis.", "Only its likeliest places were calculated, so a lower one may have been missed. Only the nearest neighbours are listed, so longer bonds may be left out.", "In such a compound of V, HSE06's gap may be too wide as well as too narrow, and the levels' depths err with it.", "The remaining notes are on the crystal's structure and ground state.", "In our tests on thirteen oxides of pentavalent V, the gap in r²SCAN was from 13% narrower than the measured one to 30% wider, and more often wider."], "structure": {"origin_choice": 2, "cell": {"a": 6.781, "c": 6.116}, "sites": [["Sc", "4a", 0, 0.75, 0.125], ["V", "4b", 0, 0.25, 0.375], ["O", "16h", 0, 0.0571, 0.197]], "relaxed_in": "r²SCAN", "starting_structure": "a measured one from the Crystallography Open Database"}, "values": {"host_band_gap_eV": 4.24, "stable_charges": [1, 0], "further_charges_may_be_stable": true, "transition_levels": [{"charges": "+1/0", "above_valence_band_eV": 3.1, "below_conduction_band_eV": 1.15}], "capture_of_a_carrier": {"charge_before": 0, "captures": "hole", "zero_phonon_line_eV": 3.1, "relaxation_energy_eV": 1.29, "mean_phonon_energy_meV": 86, "huang_rhys_factor": 14.9, "classical_barrier_to_nonradiative_capture_eV": 0.63, "emission_peak_if_radiative_eV": 1.81, "emission_width_at_300_K_eV": 0.81}}, "ground_state": {"method": "r²SCAN", "program": "our DFT code", "energy_above_hull_meV_per_atom": 0, "magnetic_order": "none"}, "notes_on_the_results": {"notes": ["VASP then relaxed the perfect cell and four of the defect's structures in HSE06, on the same lattice. The perfect cell's atoms moved by up to 0.01 Å, which gained 0.13 eV, and the defect's structures were given the same moves beforehand. The valence-band top is the perfect cell's highest level, moved by r²SCAN's step from its k-point to the true top. The gap of 4.24 eV is HSE06's by our DFT code on r²SCAN's structure, plus the 0.08 eV by which relaxing widened it at the cell's k-point.", "With r²SCAN, VASP also relaxed the states that are stable or nearly so in a larger supercell, of 192 atoms whose images lie 13.6 Å apart, and corrected them likewise. That changed their energies by +0.03 eV at +1 and +0.02 eV at 0. HSE06 wasn't run in that cell, and its energies at those charges are given the same changes.", "As the Fermi level rises through the gap, the defect's charge goes from +1 to 0. (+1/0) lies 3.10 eV above the valence-band top and 1.15 eV below the conduction-band bottom. No negative state was found to be stable in the gap (but no starting structure put a second electron into the first one's distortion).", "Counting from the valence-band top, the study from r²SCAN's energies, in HSE06's gap of 4.16 eV on r²SCAN's structure, has (+1/0) at 3.15 eV. That study's energy at a charge of 0 isn't plain r²SCAN's, whose self-interaction tends to spread a carrier. The trapped electron's energy is taken from its orbital, as calculated in the same structure without that carrier.", "At a charge of +1, it has 1 O at 0.99 Å. At a charge of 0, with one unpaired electron and 90% of the atoms' spin on one V, it has 1 O at 0.98 Å.", "The defect's own relaxation in HSE06 gained 0.02 eV at +1, 0.03 eV at 0 and 0.01 eV at −1. With self-interaction taken out, the study in r²SCAN traps an electron 1.01 eV from the conduction-band bottom, at a charge of 0. Methods can differ by half an eV or more on such a carrier, even on one structure.", "From H₂ gas at 1000 K and 1 bar, whatever else that would form, H⁺ costs −2.20 eV with the Fermi level at the valence-band top.", "At a charge of 0 the defect can capture a hole from the valence-band top, which frees 3.10 eV. The atoms then move, by 2.5 amu^½ Å in mass-weighted distance, and give 1.29 eV to phonons, so the emission peaks at 1.81 eV. Of that relaxation, 0.32 eV is the correction for the cell's size, mostly for the ions' polarisation beyond it. The motion and its forces are only those within the cell. By the forces that set off that motion, the phonons' mean energy is 86 meV, and so the Huang–Rhys factor is 15. That makes the band 0.78 eV wide at half its height in the cold, and 0.81 eV at 300 K. The two states' parabolas cross 0.63 eV up, which is the classical barrier to capture without light. Any error in HSE06's gap passes into these energies. Stiff modes rule the phonons' mean energy, so the Huang–Rhys factor is a lower bound. In our one test, HSE06 put the emission of C in GaN 0.6 eV too low."]}, "run_times": {"this_property": ["Our DFT code, r²SCAN single point (12 atoms, 4×4×4 k-mesh): 4 s on 4 vCPUs (Intel Xeon).", "Our DFT code, HSE06 single point (12 atoms, 32 k-points): 7 s on 16 vCPUs (AMD EPYC).", "Our DFT code, r²SCAN single point with band energies (12 atoms, 5×5×5 k-mesh, bands at 4 k-points): 4 s on 4 vCPUs (Intel Xeon).", "Our DFT code, r²SCAN DFPT Γ-point phonons, permittivity and Born charges with their ground state (12 atoms, 4×4×4 k-mesh, further k-points of its own for the field's response): 4 s on one H100 GPU.", "pydefect, finite-size charge corrections, 24 runs: 2 to 7 s each on 4 vCPUs (AMD EPYC), summing to 70 s.", "Its runs, timed or not, include those on the perfect crystal, and the semilocal search for the defect's structures."]}}